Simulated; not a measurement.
{"what": "The least recoil energy that knocks Mo off a surface, as in sputtering and in the ion step of plasma atomic layer etching", "surface": "bare Mo(211)", "kick": "It's given to the Mo atom, along the outward normal.", "series": "Other records change the material, its ending, the modifier, its coverage, the kicked atoms or the angle.", "method": "Born–Oppenheimer molecular dynamics in plane-wave PAW DFT, with r²SCAN in VASP, a cutoff of 400 eV and no dipole correction. It has a shifted 2×2 mesh, Gaussian smearing of 0.2 eV, whose free energy it follows, and the PAW file Mo.", "search": "The kicked atoms are given one common velocity, and the rest start still, at 0 K. Velocity Verlet moves them on VASP's forces, with no thermostat and a time step that keeps each move under about 0.1 Å. As bonds stretch, the electrons are solved again from spin-polarised starts, and a lower state is taken. A trial near the threshold then goes back to about where that state became the lower. The energy that it still gains is added to the outward motion of the kicked atoms and their ligands. A trial ends once the leading atom has turned back, or has come clear, with whatever it carries, by 2.5 Å more than the covalent radii's sum and at least 4 Å, or by 0.8 Å less once it's over the whole slab and pulled by under 0.2 eV/Å. One that does neither in 1.6 ps or 700 steps, or that nears the slab's next image, counts as not leaving. One that is clear counts as leaving if it has energy to spare. That is its kinetic energy along the normal, less the binding that remains and the numerical drift of the total energy, of which a hot molecule, or one with atoms that weren't kicked, is charged only its rise's share. The binding comes from the slab and the fragment calculated apart, each neutral and as it stands. Kicks are tried until one that takes it off and one that doesn't lie within 6%. That assumes that a stronger kick never does less, which can fail where the atom runs into others or can take them with it. Where that seemed likely, a weaker kick was tried too.", "limits": "This is one site and one direction, and counts only the first flight. What leaves is taken to be neutral, and the electrons stay in their lowest state that was found. Their total spin is free to change, which a real flight may be too quick for, and would then cost more. There are no vibrations, which would spread the threshold, and no spin–orbit coupling, which would lower it for a heavy open-shell atom. It isn't the ion energy at which sputtering begins, since an ion passes on only part of its energy, and that has to be turned outwards.", "check_against_measurements": "Three thresholds in r²SCAN were checked against electron-beam damage. A threshold's largest part is the energy to free an atom, which was checked by 24 elements' cohesive energies, without zero-point or spin–orbit terms. In r²SCAN those are a mean of 0.36 eV (6%) off, and the differences between elements 0.51 eV (25%), of which 94% have the right sign. The three thresholds meet the marks that were set beforehand, but those differences miss theirs, of 20%, so a comparison between elemental solids is rough. Mo's own cohesive energy is 5.70 eV, 16.5% under the measured one (Kittel, 2005).", "slab": "Mo₆₄, over 97 Å². The slab was cut from the bulk crystal, with 8 atomic layers. The lowest 3 are held at the bulk's places. Its lattice is r²SCAN+rVV10's, from our DFT code. Its free atoms were relaxed in r²SCAN in VASP, to a largest force of 0.02 eV/Å. The relaxation was local, and in this one cell, so it can miss a reconstruction of the real face.", "threshold_in_r²SCAN": {"eV": 7.12, "between_eV": [7.056, 7.444], "found": "where the spare energy vanishes, by interpolation", "the_Mo_leaves_just_above_it_as": "Mo", "ratio_to_the_frozen_removal_energy": 1.04}, "the_kicked_atoms": {"about": "In r²SCAN, before the kick. Bonds are judged by distance, up to 1.25 times the covalent radii's sum, but none is counted between a compound's cations, and only one for an H on a non-metal. Bader's charges scatter by about 0.1 e between like atoms.", "kicked_mass_Da": 96.0, "depth_of_the_Mo_under_the_highest_atom_Å": 0.0, "bonds_to_the_rest_Å": {"Mo–Mo": [2.49, 2.62, 2.62, 2.72, 2.72, 3.04, 3.05, 3.05]}, "Bader_charges_e": {"the_kicked_Mo": -0.14, "mean_of_the_atoms_that_hold_it": {"Mo": 0.02}}}, "frozen_removal_energy": {"about": "The energy to take the kicked atoms far away with every atom frozen, theirs and the slab's, as single points on the r²SCAN structure. The slab and the free atoms are each neutral, and each the lowest that a few starting spins led to. The other methods start from r²SCAN's electronic states, and only rVV10 has long-range dispersion. Nothing relaxes, so it's more than a desorption energy.", "eV": {"r²SCAN": 6.85, "r²SCAN+rVV10": 7.21, "PBEsol": 8.38, "RPBE": 6.62}, "the_methods": "agree that it costs energy", "spread_eV": 1.77, "spread_%_of_r²SCAN's": 25.8, "moments_in_r²SCAN_μB": {"free Mo": 6, "the slab that is left": 0.21}}, "trials_in_r²SCAN": [{"kick_eV": 7.056, "outcome": "Mo comes clear, but would fall back", "after_fs": 314, "steps_calculated": 66, "highest_rise_Å": 4.26, "kinetic_energy_along_the_normal_eV": 0.1, "binding_that_remains_eV": 0.15, "spare_eV": -0.07, "gained_by_changes_of_spin_state_eV": 0.03, "drift_of_the_total_energy_%_of_the_kick": 0.1}, {"kick_eV": 7.444, "outcome": "Mo leaves", "after_fs": 215, "steps_calculated": 51, "highest_rise_Å": 4.1, "kinetic_energy_along_the_normal_eV": 0.51, "binding_that_remains_eV": 0.19, "spare_eV": 0.31, "gained_by_changes_of_spin_state_eV": 0.03, "drift_of_the_total_energy_%_of_the_kick": 0.1}, {"kick_eV": 9.891, "outcome": "Mo leaves", "after_fs": 140, "steps_calculated": 49, "highest_rise_Å": 4.34, "kinetic_energy_along_the_normal_eV": 2.96, "binding_that_remains_eV": 0.16, "spare_eV": 2.8, "gained_by_changes_of_spin_state_eV": 0.04, "drift_of_the_total_energy_%_of_the_kick": 0.0}], "the_slowest_flight_that_left": {"about": "In r²SCAN, after the kick of 7.444 eV. The rise, the kinetic energy and the pull are along the normal, for the centre of mass of the kicked atoms with any ligands that hung on them, less any that have broken away. Their moment is that within the PAW spheres, which hold only part of it.", "columns": ["fs", "rise_Å", "kinetic_energy_eV", "the_cell's_potential_energy_eV", "pull_back_eV_per_Å", "moment_μB"], "rows": [[14.89, 0.56, 6.09, 1.33, 3.93, 0.0], [28.43, 1.0, 4.67, 2.69, 3.0, 2.66], [47.36, 1.53, 3.34, 3.96, 2.11, 3.71], [69.83, 2.06, 2.32, 4.99, 1.71, 4.14], [92.15, 2.51, 1.65, 5.7, 1.33, 4.32], [124.73, 3.04, 1.06, 6.26, 0.89, 4.45], [160.73, 3.51, 0.72, 6.52, 0.53, 4.51], [208.73, 4.04, 0.52, 6.73, 0.22, 4.55]], "hardest_pull_eV_per_Å": 3.93, "at_a_rise_of_Å": 0.56, "as_Mo_comes_clear": {"angle_from_the_normal_deg": 1, "kinetic_energy_of_its_sideways_motion_eV": 0.0, "kinetic_energy_of_the_slab_eV": 0.18, "largest_move_of_an_atom_of_the_slab_Å": 0.17}}, "least_energy_of_a_particle_that_could_give_the_kick": {"about": "By the kinematics of one elastic head-on collision, from the r²SCAN threshold. They hold only for one direct hit from behind the atom, as by an electron that has crossed a thin foil, and aren't thresholds for a plasma's ions.", "an_ion_eV": {"He": 46.3, "Ne": 12.4, "Ar": 8.58, "Kr": 7.16, "Xe": 7.3}, "an_electron_keV": 250.0}, "tests_of_the_method": {"The frozen removal energy in r²SCAN on a shifted 3×4 mesh": {"eV": 6.79, "difference_eV": -0.06, "difference_%": -0.9}}, "structure": {"about": "In Å, with atoms counted from 0.", "cell": [[10.891, 0.0, 0.0], [0.0, 8.893, 0.0], [0.0, 0.0, 23.0]], "symbols": ["Mo", "Mo", "Mo", "Mo", "Mo", "Mo", "Mo", "Mo", "Mo", "Mo", "Mo", "Mo", "Mo", "Mo", "Mo", "Mo", "Mo", "Mo", "Mo", "Mo", "Mo", "Mo", "Mo", "Mo", "Mo", "Mo", "Mo", "Mo", "Mo", "Mo", "Mo", "Mo", "Mo", "Mo", "Mo", "Mo", "Mo", "Mo", "Mo", "Mo", "Mo", "Mo", "Mo", "Mo", "Mo", "Mo", "Mo", "Mo", "Mo", "Mo", "Mo", "Mo", "Mo", "Mo", "Mo", "Mo", "Mo", "Mo", "Mo", "Mo", "Mo", "Mo", "Mo", "Mo"], "positions": [[9.984, 2.223, 2.0], [9.984, 6.67, 2.0], [1.815, 2.223, 2.0], [1.815, 6.67, 2.0], [4.538, 2.223, 2.0], [4.538, 6.67, 2.0], [7.261, 2.223, 2.0], [7.261, 6.67, 2.0], [9.076, 4.446, 3.284], [9.076, 0.0, 3.284], [0.908, 4.446, 3.284], [0.908, 0.0, 3.284], [3.63, 4.446, 3.284], [3.63, 0.0, 3.284], [6.353, 4.446, 3.284], [6.353, 0.0, 3.284], [8.168, 6.67, 4.567], [8.168, 2.223, 4.567], [0.0, 6.67, 4.567], [0.0, 2.223, 4.567], [2.723, 6.67, 4.567], [2.723, 2.223, 4.567], [5.446, 6.67, 4.567], [5.446, 2.223, 4.567], [7.293, 0.0, 5.792], [7.293, 4.446, 5.792], [10.017, 0.0, 5.792], [10.017, 4.446, 5.792], [1.847, 0.0, 5.792], [1.847, 4.446, 5.792], [4.571, 0.0, 5.792], [4.571, 4.446, 5.792], [6.387, 2.223, 7.167], [6.387, 6.67, 7.167], [9.11, 2.223, 7.167], [9.11, 6.67, 7.167], [0.942, 2.223, 7.167], [0.942, 6.67, 7.167], [3.665, 2.223, 7.167], [3.665, 6.67, 7.167], [5.527, 4.446, 8.417], [5.527, 0.0, 8.417], [8.249, 4.447, 8.414], [8.249, 0.0, 8.414], [0.081, 4.446, 8.417], [0.081, 0.0, 8.417], [2.803, 4.446, 8.414], [2.803, 0.0, 8.414], [4.511, 6.67, 9.717], [4.511, 2.223, 9.718], [7.237, 6.67, 9.717], [7.237, 2.223, 9.717], [9.956, 6.67, 9.718], [9.956, 2.223, 9.718], [1.791, 6.67, 9.717], [1.791, 2.223, 9.717], [3.601, 0.0, 10.77], [3.601, 4.447, 10.77], [6.324, 0.0, 10.772], [6.324, 4.447, 10.772], [9.047, 0.0, 10.77], [9.047, 4.447, 10.77], [0.879, 0.0, 10.772], [0.879, 4.447, 10.772]], "held_atoms": [0, 1, 2, 3, 4, 5, 6, 7, 8, 9, 10, 11, 12, 13, 14, 15, 16, 17, 18, 19, 20, 21, 22, 23], "kicked_atoms": [56], "direction_of_the_kick": [0, 0, 1], "moves_of_over_0.2_Å_by_the_end_of_the_trial_at_7.444_eV": {"Mo 56": [0.02, 0.0, 4.1]}}, "run_times": ["r²SCAN relaxation in VASP (64 atoms): 1,473 s on 32 vCPUs (Intel Xeon).", "single point in VASP (r²SCAN), 7 runs (63 to 64 atoms): 303 to 1,450 s each on 32 vCPUs (AMD EPYC, Intel Xeon).", "single points of a free atom or molecule in VASP, in several spin states (r²SCAN) (1 atoms): 260 s on 16 vCPUs (AMD EPYC).", "a leg of a r²SCAN trajectory in VASP, 10 runs (64 atoms): 2,439 to 5,422 s each on 32 vCPUs (AMD EPYC, Intel Xeon).", "single points in VASP (r²SCAN, r²SCAN+rVV10, PBEsol, RPBE), 2 runs (63 to 64 atoms): 279 to 300 s each on 32 vCPUs (AMD EPYC, Intel Xeon).", "single points of a free atom or molecule in VASP, in several spin states (r²SCAN, r²SCAN+rVV10, PBEsol, RPBE) (1 atoms): 277 s on 16 vCPUs (AMD EPYC).", "r²SCAN single point in VASP, with Bader's charges by critic2 (64 atoms): 305 s on 32 vCPUs (AMD EPYC)."]}